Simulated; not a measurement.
{"formula": "BaAg2SnSeS3", "space_group": "P1", "property": "point defect", "of": {"defect": "Sn vacancy"}, "method": {"name": "r²SCAN+rVV10 supercell at one k-point, searched from several starting structures in PBEsol, corrected for its size, and set against HSE06's band edges", "program": "VASP 6.6.1, with our DFT code for the band edges and the permittivity, and pydefect 0.10.1 for the correction", "known_error": "This sort of defect wasn't checked systematically, but donors' levels deeper than 0.1 eV were 0.4 eV from measured ones on average, and anion vacancies' 0.6 eV, and localised holes were up to 0.8 eV too deep; formation energies were 0.5 eV off for Schottky and Frenkel pairs, nearly all in halides, and a like calculation of neutral oxygen vacancies was 0.8 eV off."}, "notes": ["Charges from +2 to −4 were calculated, in a supercell of 48 atoms whose images lie 10.9 Å apart. There, at one mean-value k-point, away from Γ, VASP relaxed 57 defect structures with PBEsol, and then, with r²SCAN+rVV10, the best at each charge that the defect held. A relaxation stops, often at its first step in the second functional, once it is predicted to gain under 4 meV more in the first or 8 meV in the second, and that gain is counted. One that runs out of steps may have up to 50 meV left. The size correction (after Kumagai and Oba) uses a static permittivity of 10.1 to 14.6 by axis.", "At a charge of −2 or above, the vacancy's holes can bond the anions around it in many ways. So further starting structures brought those anions together, or moved one towards the empty site. The most promising new structures, if any, were also relaxed in r²SCAN+rVV10, and count where it finds them clearly lower. A still lower one isn't ruled out.", "The remaining notes are on the crystal's structure and ground state.", "r²SCAN+rVV10 puts Cu's and Ag's filled d levels too high, so such a compound's gap is typically 0.6 to 1.1 eV too narrow, and can close."], "caution": "Some of these results are doubtful; see the notes after them.", "structure": {"cell": {"a": 6.4, "b": 6.44, "c": 6.487, "alpha": 115.2, "beta": 111.86, "gamma": 101.19}, "sites": [["Ag", "1a", 0, 0, 0], ["Ag", "1a", 0.3861, 0.356, 1.0005], ["Ba", "1a", 0.7019, 0.1931, 0.512], ["Sn", "1a", 0.1956, 0.6853, 0.4907], ["Se", "1a", 0.2312, 0.7214, 0.9069], ["S", "1a", 0.1741, 0.0612, 0.5101], ["S", "1a", 0.5612, 0.6531, 0.4849], ["S", "1a", 0.8306, 0.3162, 0.105]], "relaxed_in": "r²SCAN+rVV10", "starting_structure": "a calculated one from the Open Quantum Materials Database"}, "values": {"host_band_gap_eV": 1.21, "stable_charges": [0, -1, -2], "further_charges_may_be_stable": true, "transition_levels": [{"charges": "0/-1", "above_valence_band_eV": null, "below_conduction_band_eV": null}, {"charges": "-1/-2", "above_valence_band_eV": 0.13, "below_conduction_band_eV": 1.08}], "formation_energy_with_fermi_level_at_valence_band_top_eV": {"0": null, "-1": 2.03, "-2": 2.16, "-4": 5.07}, "formation_energy_with_fermi_level_in_mid_gap_eV": 0.95, "growth_for_these_energies": {"favours_the_defect": "most", "chemical_potentials_from_elements_at_0_K_eV": {"Sn": -1.48}, "in_equilibrium_with": ["solid BaAg₂SnSe₄ from the Materials Project", "solid Ag₂Se from the Materials Project", "solid BaSe₃ from the Materials Project"]}, "opposite_growth": {"chemical_potentials_from_elements_at_0_K_eV": {"Sn": -0.51}, "in_equilibrium_with": ["elemental Ag", "solid BaAg₂SnS₄ from the Materials Project", "solid BaAg₂SnSe₄ from the Materials Project", "solid AgSnSe₂ from the Materials Project", "solid BaSnS₃ from the Materials Project"], "adds_to_formation_energy_eV": 0.97}, "unpaired_electrons": {"-1": 1, "-2": 0}}, "ground_state": {"method": "r²SCAN+rVV10", "program": "our DFT code", "energy_above_hull_meV_per_atom": 4, "magnetic_order": "none"}, "notes_on_the_results": {"notes": ["Aligned by the mean electrostatic potential, HSE06's valence-band top lies 0.37 eV below r²SCAN+rVV10's, and its conduction-band bottom 0.21 eV above r²SCAN+rVV10's, whose gap is 0.62 eV with the supercell's settings. These values leave out spin–orbit coupling, which hardly changes the ground state's gap. Unless it is said below, a deep level stays put while those edges move, so its depth changes by that edge's shift.", "The level (0/−1) isn't given: a further hole may well be held like the one before it, but this method can't show how deeply. At the level (−1/−2) the hole is localised on and around one Se (one with 2 Ag and 2 Ba neighbours). Its energy is taken from the orbital that it empties, in the distorted cell with that orbital filled, since r²SCAN would spread it out, and moves with the valence-band top from r²SCAN to HSE06. In our tests holes that spread this far over their neighbours came out 0.2 to 0.3 eV too deep in a cell of the usual size. So this acceptor may really be shallow. It isn't known whether the defect can turn positive.", "At a charge of −2, one Ag atom nearby moves 3.9 Å, into the empty site, and then has 2 S at 2.37 Å, and one S and one Se have formed a bond of 2.27 Å. At a charge of −1 the defect has the localised hole. 30% of its orbital is on one Se, with 18% on one Ag and 11% on one S nearby. The Se's 2 bonds to Ag, of 2.70 to 3.11 Å, lengthen by 0.07 Å, and its 2 bonds to Ba, of 3.39 to 3.60 Å, lengthen by between 0.03 and 0.10 Å.", "At a charge of 0 it or the atoms near it can rearrange, but the best such structure that was found misses being stable by 0.49 eV where it comes nearest: one S atom nearby moves 2.9 Å, into the empty site, and then has 1 S at 2.08 Å and 1 Se at 2.26 Å.", "These energies put the crystal 4 meV per atom above its competing phases of other formulas, which is within the functional's error, so it is taken as level with them, which narrows the chemical potentials' range or fixes them.", "These further numbers aren't settled. By r²SCAN+rVV10's own states, at +2, +1, 0, −1, −2, −3 and −4, without the trapped one, (0/−1) lies 0.05 eV inside the valence band. A carrier in a wide orbital is counted from its band edge there, and moves with it from r²SCAN to HSE06. The energy of so spread a hole depends on the cell. At its one k-point, the perfect crystal's highest filled level lies 0.78 eV below the valence-band top. The distortion that traps the hole costs 0.27 eV, so that its light would peak at 0.81 eV.", "These numbers aren't settled, and are only for information. With the Fermi level at the valence-band top, the formation energy came out at 1.99 eV or less at a charge of 0. A bound isn't a run's energy, but that of the next charge with a weakly bound carrier added.", "With the Fermi level at the valence-band top, the formation energy is 2.54 eV at a charge of +2, 2.48 eV at +1 and 4.59 eV at −3. By these runs those charges are never stable, and in a larger cell the defect may not keep them.", "With the Fermi level less than 0.13 eV below the conduction-band bottom its energy is below zero, so it would form until it had pushed the Fermi level back.", "The size correction reaches 3.6 eV, so the energy at a charge of −4 is less sure. Only the nearest neighbours are listed, so longer bonds may be left out."]}, "run_times": {"this_property": ["Our DFT code, r²SCAN single point (8 atoms, 4×4×4 k-mesh): 13 s on 4 vCPUs (AMD EPYC).", "Our DFT code, r²SCAN single point (8 atoms, 6×6×6 k-mesh): 13 s on 16 vCPUs (AMD EPYC).", "Our DFT code, r²SCAN single point with band energies (8 atoms, 5×5×5 k-mesh, bands at 373 k-points): 24 s on 16 vCPUs (AMD EPYC).", "Our DFT code, r²SCAN single point with band energies, 2 runs (8 atoms, 5×5×5 k-mesh): 21 s (bands at 15 k-points) and 25 s (bands at 30 k-points) on 4 vCPUs (AMD EPYC).", "Our DFT code, HSE06 single point with band energies (8 atoms, 100 k-points, bands at 2 k-points): 5.1 min on 16 vCPUs (AMD EPYC).", "Our DFT code, r²SCAN single point with band energies (8 atoms, 5×5×5 k-mesh, bands at 4 k-points): 26 s on 4 vCPUs (AMD EPYC).", "Our DFT code, r²SCAN DFPT Γ-point phonons, permittivity and Born charges with their ground state (8 atoms, 5×5×5 k-mesh, further k-points of its own for the field's response): 73 s on 16 vCPUs (AMD EPYC).", "pydefect, finite-size charge corrections, 56 runs: 2 to 5 s each on 4 vCPUs (AMD EPYC), summing to 2.2 min.", "Its runs, timed or not, include those on the perfect crystal, and any on an element, but not those behind its hull of competing phases."]}}